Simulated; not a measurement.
{"series": "Capture at the levels of Al_C–O_C in diamond", "what_changes": "the charge", "about": "These values are gathered from the members' own records, and the series may have further members that aren't given here. A pair of members is compared in the methods that have both. The methods disagree on it if two put it in opposite orders, each by more than any stated margin, and it's otherwise too close to tell if one is within that margin. Signs are counted likewise. A percentage is null where the mean size is within the margin. Agreement between methods doesn't show that they're right.", "quantities": [{"quantity": "the level above the valence band, in eV", "methods_and_checks": ["DFT, in supercells of 120 to 224 sites, with the screened hybrid HSE06, r²SCAN with 1/ε∞ of exact exchange (DD-r²SCAN), the middle-range hybrid HISS and plain r²SCAN. Each has its own band edges and its own curves, along the line between the two charges' minima. A small v is a vacancy. HSE06's levels passed their lab check, missing 55 measured ones, mostly in Si, Ge and GaN, by 0.13 eV on average (10% of the gap), while HISS's and r²SCAN's failed it. HSE06's differences within a host missed by 0.14 eV, nearly their own mean size, its only three in oxides were about 0.4 eV too shallow, and no gate oxide or silicon nitride was checked."], "members": [{"member": "(+1/0)", "note": "Its own record has further notes.", "HSE06": 1.03, "DD-r²SCAN": 1.02, "HISS": 1.22, "r²SCAN": 0.54}, {"member": "(0/-1)", "note": "Its own record has further notes.", "HSE06": 2.99, "DD-r²SCAN": 3.21, "HISS": 3.45, "r²SCAN": 2.55}, {"member": "(-1/-2)", "note": "Its own record has further notes.", "HSE06": 4.66, "DD-r²SCAN": 4.62, "HISS": 5.1, "r²SCAN": 3.91}], "agreement": {"margin": 0.03, "all methods": {"on_each_member's_sign": {"agree": 3, "disagree": 0}, "on_each_pair's_order": {"agree": 3, "disagree": 0}}, "DD-r²SCAN against HSE06": {"on_each_member's_sign": {"agree": 3, "disagree": 0}, "on_each_pair's_order": {"agree": 3, "disagree": 0}, "mean_difference": 0.0567, "mean_absolute_difference_as_percent_of_the_mean_size": 3.1, "mean_absolute_difference_in_changes_between_members_as_percent_of_their_mean_size": 7.2}, "HISS against HSE06": {"on_each_member's_sign": {"agree": 3, "disagree": 0}, "on_each_pair's_order": {"agree": 3, "disagree": 0}, "mean_difference": 0.363, "mean_absolute_difference_as_percent_of_the_mean_size": 12.6, "mean_absolute_difference_in_changes_between_members_as_percent_of_their_mean_size": 7.4}, "r²SCAN against HSE06": {"on_each_member's_sign": {"agree": 3, "disagree": 0}, "on_each_pair's_order": {"agree": 3, "disagree": 0}, "mean_difference": -0.56, "mean_absolute_difference_as_percent_of_the_mean_size": 19.4, "mean_absolute_difference_in_changes_between_members_as_percent_of_their_mean_size": 8.5}}}, {"quantity": "the mean of the two charges' relaxation energies, in eV", "methods_and_checks": ["DFT, in supercells of 120 to 224 sites, with the screened hybrid HSE06, r²SCAN with 1/ε∞ of exact exchange (DD-r²SCAN), the middle-range hybrid HISS and plain r²SCAN. Each has its own band edges and its own curves, along the line between the two charges' minima. A small v is a vacancy. These missed their lab check: 20 in HSE06, mostly in GaN, were too large by 0.17 eV on average (53% of their mean), as an offset and not a factor, though changes within a host were good to 28%."], "members": [{"member": "(+1/0)", "note": "Its own record has further notes.", "HSE06": 0.92, "DD-r²SCAN": 0.94, "HISS": 1.18, "r²SCAN": 0.74}, {"member": "(0/-1)", "note": "Its own record has further notes.", "HSE06": 0.81, "DD-r²SCAN": 0.86, "HISS": 0.92, "r²SCAN": 0.76}, {"member": "(-1/-2)", "note": "Its own record has further notes. HSE06's and r²SCAN's rest on an extended curve.", "HSE06": 1.55, "DD-r²SCAN": 1.51, "HISS": 1.76, "r²SCAN": 1.32}], "agreement": {"margin": 0.03, "all methods": {"on_each_member's_sign": {"agree": 3, "disagree": 0}, "on_each_pair's_order": {"agree": 2, "disagree": 0}}, "DD-r²SCAN against HSE06": {"on_each_member's_sign": {"agree": 3, "disagree": 0}, "on_each_pair's_order": {"agree": 3, "disagree": 0}, "mean_difference": 0.01, "mean_absolute_difference_as_percent_of_the_mean_size": 3.4, "mean_absolute_difference_in_changes_between_members_as_percent_of_their_mean_size": 12.2}, "HISS against HSE06": {"on_each_member's_sign": {"agree": 3, "disagree": 0}, "on_each_pair's_order": {"agree": 3, "disagree": 0}, "mean_difference": 0.193, "mean_absolute_difference_as_percent_of_the_mean_size": 17.7, "mean_absolute_difference_in_changes_between_members_as_percent_of_their_mean_size": 20.3}, "r²SCAN against HSE06": {"on_each_member's_sign": {"agree": 3, "disagree": 0}, "on_each_pair's_order": {"agree": 2, "disagree": 0}, "mean_difference": -0.153, "mean_absolute_difference_as_percent_of_the_mean_size": 14.0, "mean_absolute_difference_in_changes_between_members_as_percent_of_their_mean_size": 24.3}}}, {"quantity": "the classical barrier to capturing a hole, in eV, where the level is in the gap and the curves give one under 2.5", "methods_and_checks": ["DFT, in supercells of 120 to 224 sites, with the screened hybrid HSE06, r²SCAN with 1/ε∞ of exact exchange (DD-r²SCAN), the middle-range hybrid HISS and plain r²SCAN. Each has its own band edges and its own curves, along the line between the two charges' minima. A small v is a vacancy. These missed their lab check: half of 16 in HSE06 were 0.12 to 2.3 eV where the measured activation energy is under 0.09, so a high one doesn't show that the real capture is slow."], "members": [{"member": "(+1/0)", "note": "Its own record has further notes. HSE06's is not found, as the level stops moving.", "r²SCAN": 0.02}, {"member": "(0/-1)", "note": "Its own record has further notes. HSE06's is not found, as the level stops moving. HISS's rests on an extended curve."}, {"member": "(-1/-2)", "note": "Its own record has further notes. HSE06's is not found, as the level stops moving."}]}]}